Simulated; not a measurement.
{"formula": "Sc6Ga2O", "space_group": "Fm-3m", "property": "magnetic ground state among collinear orders", "method": {"name": "r²SCAN", "program": "dft", "known_error": "On metals with no moment on V to Ni or in an f shell in our tests, it told rightly whether a magnet has a net moment or is an antiferromagnet in 4 of 7, gave moments to 7 of 18 that have no magnetic order, and made weak magnets' moments several times too large. Its competing phases and elements may have used one too. Put on one zero, their energies agreed within 0.13 meV per atom in nine of ten, but about one magnetic run in fifty ended in another state."}, "notes": ["The moments are spins alone, and a site's is that within a sphere whose radius is about 0.4 of its atom's shortest bond.", "The polarisation is averaged over about 0.1 eV.", "r²SCAN can give a metal moments that are too large, or that the real one lacks, and can choose the wrong order."], "caution": "Some of these results are doubtful; see the notes after them.", "values": {"magnetic_order": "ferromagnetic", "kind_of_order_is_decided_in_this_method": true, "net_moment_μB_per_formula_unit": 3.67, "magnetisation_T": 0.26, "site_moments_μB": {"Sc": 0.28, "Ga": -0.06}, "spin_polarisation_at_fermi_level_percent": 71, "list_of_orders": [{"order": "parallel spins", "energy_meV_per_magnetic_atom": 0}, {"order": "spins opposed in half of the Sc–Sc pairs at 3.12 Å and all at 4.41 Å", "energy_meV_per_magnetic_atom": 5.8}, {"order": "spins opposed in 2/3 of the Sc–Sc pairs at 3.12 Å and none at 4.41 Å (0.2 μB on only 2/3 of the Sc)", "energy_meV_per_magnetic_atom": 14.8}, {"order": "no moments", "energy_meV_per_magnetic_atom": 26}]}, "structure": {"cell": {"a": 8.753}, "sites": [["Sc", "24e", 0.2517, 0, 0], ["Ga", "8c", 0.25, 0.25, 0.25], ["O", "4a", 0, 0, 0]], "relaxed_in": "r²SCAN", "starting_structure": "a calculated one from the Alexandria database"}, "ground_state": {"method": "r²SCAN", "program": "dft", "energy_above_hull_meV_per_atom": 47}, "notes_on_the_results": {"notes": ["By their coarse meshes of k-points, the list's energies can be several meV off.", "The pairs that O bridges at over 140° are Sc–O–Sc at 4.41 Å (180°).", "This is the lowest state found from 11 collinear starts. The list's distances and energies, per Sc, are from rougher runs with fewer k-points, on the structure relaxed from parallel spins. With the two compared states relaxed and with the full k-points, the best other state lies 5.3 meV per Sc higher. The best other state turns over less often than the simplest orders do, as with two layers up and two down. None of those simplest orders was found below the state without moments. Against parallel spins, that lies at +20 meV per Sc with the full k-points."]}}